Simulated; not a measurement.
{"formula": "Cs2CeCu2Se4", "space_group": "C2/m", "property": "spin–orbit splittings at the band edges", "method": {"name": "r²SCAN with spin–orbit coupling", "program": "dft", "known_error": "In our tests on 11 semiconductors with no atom heavier than tellurium, r²SCAN's split-off energies were typically 5% under the measured ones (in Carrier and Wei, arXiv:cond-mat/0403409), while its gaps are usually too narrow, and its spin splittings have had only one test against measurement (Sakano et al., arXiv:1205.3005)."}, "notes": ["The bands, and so the gap, were made self-consistent with spin–orbit coupling, with no atom moved.", "The crystal has an inversion, which with time reversal keeps every level twofold, so no band's spins are split.", "Coordinates of k are in the reciprocal axes of the conventional cell.", "The remaining notes are on the crystal's structure and ground state.", "r²SCAN leaves the 4f electron of trivalent Ce at the Fermi level, which can make an insulator a metal. A partly filled 4f shell has several states in r²SCAN, and a calculation can end in one that is up to 0.1 eV per atom above the lowest.", "r²SCAN+rVV10 puts Cu's and Ag's filled d levels too high, so such a compound's gap is typically 0.6 to 1.1 eV too narrow, and can close."], "caution": "Some of these results are doubtful; see the notes after them.", "values": {"r²SCAN_gap_without_the_coupling_eV": 0.27, "r²SCAN_gap_with_the_coupling_eV": 0.16, "valence_top_at": "zone-boundary point k = (0, 0, 0.5)", "conduction_bottom_at": "near k = (0.17, 0.5, 0)", "valence_spin_splitting_meV": 0, "valence_spin_splitting_coefficient_α_eV_Å": 0, "conduction_spin_splitting_meV": 0, "conduction_spin_splitting_coefficient_α_eV_Å": 0}, "structure": {"cell": {"a": 15.109, "b": 4.163, "c": 8.326, "beta": 108.1}, "sites": [["Cs", "4i", 0.1402, 0, 0.5603], ["Ce", "2a", 0, 0, 0], ["Cu", "4i", 0.324, 0, 0.018], ["Se", "4i", 0.1969, 0, 0.1527], ["Se", "4i", 0.4784, 0, 0.2251]], "relaxed_in": "r²SCAN+rVV10", "starting_structure": "a calculated one from the Alexandria database"}, "ground_state": {"method": "r²SCAN+rVV10", "program": "dft", "energy_above_hull_meV_per_atom": 0, "magnetic_order": "none"}, "notes_on_the_results": {"notes": ["In so narrow a gap the coupling may have inverted the bands, which this calculation doesn't check.", "Without the coupling, neither edge is a threefold level that lies clear of the other bands, so no split-off energy is given.", "The remaining notes are on the crystal's structure and ground state.", "Its Ce comes out tetravalent, with no moment, which is doubtful in a compound without N, O, F or Cl: in our tests Ce was trivalent in all 30 such compounds that had a gap and a measured structure, though most of their formulas ask for that. So the real crystal, if it exists, may have moments on Ce, and then a narrower gap or none, whatever the method's usual error."]}, "run_times": {"this_property": ["r²SCAN single point, 2 runs (9 atoms): 7 s (36 k-points) and 12 s (160 k-points) on 4 vCPUs.", "r²SCAN single point with band energies (9 atoms, 96 k-points, bands at 179 k-points): 13 s on 16 vCPUs (Intel Xeon).", "r²SCAN single point with band energies (9 atoms, 96 k-points, bands at 40 k-points): 14 s on 4 vCPUs (AMD EPYC).", "r²SCAN+SOC single point with band energies (9 atoms, 80 k-points, with a search for the band edges over many further k-points): 10 s on 16 vCPUs (AMD EPYC).", "Together these used 8.3 vCPU-minutes."]}}